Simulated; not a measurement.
{"material": "P2₁ HfZrO₄(001) on Fm-3m HfN(100)", "what": "A dielectric film's permittivity, and the inverse capacitance of its ideal interface, calculated in r²SCAN+rVV10", "check_against_measurements": "The interface capacitance from this method failed its check against measurements, so it is only an ideal, abrupt interface's and shouldn't be taken for a real device's. On six measured capacitors it did worse than guessing, being about 60 m²/F too low for two of amorphous Al₂O₃, for which sapphire stood in, and from 7 too low to 9 too high for the others. The permittivities were far better than guessing, but also missed the bars that were set beforehand: the static one through a few crystals with soft modes, and the electronic one narrowly.", "cell": {"method": "Both lattices are from r²SCAN+rVV10 in VASP, and the electrode is strained to fit the film. This is the pair's smallest fit, whose faces needn't be those that would grow. The learned potential PET-MAD, with D3's dispersion, relaxed 32 placings and chose the endings and how the two lie. r²SCAN+rVV10 in our DFT code then relaxed the stack to 0.01 eV/Å, within any symmetry that it nearly had, and with the electrode's last 3 Å held where that potential left it. The DFT runs have no spin. It wasn't searched for unstable modes, and nothing tests whether the two would react.", "film": {"bulk_lattice_lengths_A": [5.039, 5.06, 5.247], "atoms": 120, "thickness_between_outer_atoms_A": 25.6, "plane_at_the_interface_before_relaxing": "2 O"}, "electrode": {"bulk_lattice_lengths_A": [4.514, 4.514, 4.514], "atoms": 50, "thickness_between_outer_atoms_A": 9.3, "plane_at_the_interface_before_relaxing": "5 Hf and 5 N", "strain_in_the_plane": "+0.3% and −0.1%"}, "shortest_distance_across": "2.09 Å, from the electrode's Hf to the film's O"}, "warnings": ["The film is one ordered cell that stands in for an alloy, and its face is named on that cell's axes."], "with_frozen_ions": {"method": "r²SCAN+rVV10, with electrons and then holes drawn in by a charged sheet over the film. The ions are frozen.", "program": "our DFT code", "no_value": "The gate changed the filling of the film's own levels by more than our limit, which is 2% of the added carriers, with both electrons and holes. That says nothing of a real stack's leakage, since this functional's gaps are too narrow and the levels may belong to the film's cut faces."}, "bulk_crystal": {"method": "The dielectric response of the film's bulk crystal in r²SCAN+rVV10, along the film's normal, at 0 K and in a fixed cell", "program": "our DFT code", "known_error": "Against measurements, the electronic value was 5% too high on average (41 crystals). The static one was a median of 5% off (43), but up to 60% too high where a mode is soft, and over three times too high in rutile.", "pressure_at_this_lattice_GPa": 0.3, "static_permittivity": 19.9, "electronic_permittivity": 4.82}, "structure": {"about": "As relaxed above. The first 120 atoms are the film's.", "cell_in_the_plane_A": [[5.039, 5.06], [-5.039, 5.06]], "symbols": "O O Hf Hf O O O O Zr Zr O O O O Hf Hf O O O O Zr Zr O O O O Hf Hf O O O O Zr Zr O O O O Hf Hf O O O O Zr Zr O O O O Hf Hf O O O O Zr Zr O O O O Hf Hf O O O O Zr Zr O O O O Hf Hf O O O O Zr Zr O O O O Hf Hf O O O O Zr Zr O O O O Hf Hf O O O O Zr Zr O O O O Hf Hf O O O O Zr Zr O O Hf N Hf N Hf N Hf N Hf N Hf N Hf N Hf N Hf N Hf N Hf N Hf N Hf N Hf N Hf N Hf N Hf N Hf N Hf N Hf N Hf N Hf N Hf N Hf N Hf N", "positions_A": "0.03 6.25 42.70; 2.52 3.87 42.51; 1.23 2.47 41.78; 3.83 5.07 41.60; -2.32 6.60 40.90; 0.13 3.75 40.68; 0.12 1.23 40.12; 2.81 4.18 39.79; -1.18 7.56 39.16; 1.23 5.05 38.89; -2.82 6.78 38.27; -0.12 8.83 37.88; -0.16 6.31 37.53; 2.25 4.26 37.11; 1.20 2.50 36.54; 3.88 5.04 36.22; -2.18 6.82 35.66; 0.21 3.78 35.21; 0.21 1.25 34.95; 2.90 4.33 34.45; -1.16 7.56 33.91; 1.20 5.04 33.59; -2.86 6.87 33.04; -0.16 8.84 32.53; -0.18 6.31 32.32; 2.21 4.32 31.81; 1.19 2.51 31.28; 3.89 5.04 30.95; -2.16 6.86 30.42; 0.22 3.78 29.91; 0.22 1.25 29.72; 2.91 4.35 29.19; -1.15 7.57 28.65; 1.21 5.04 28.32; -2.86 6.88 27.78; -0.17 8.85 27.27; -0.18 6.31 27.07; 2.20 4.33 26.55; 1.19 2.51 26.03; 3.89 5.05 25.69; -2.17 6.85 25.15; 0.22 3.78 24.65; 0.22 1.26 24.47; 2.89 4.36 23.90; -1.16 7.57 23.41; 1.19 5.04 23.03; -2.84 6.90 22.47; -0.13 8.88 22.10; -0.24 6.35 21.80; 2.21 4.29 21.17; 1.14 2.53 20.74; 3.96 5.10 20.58; -2.36 6.75 19.64; 0.10 3.79 19.38; 0.16 1.23 19.26; 2.85 3.60 17.41; -0.24 7.83 17.68; 0.98 4.76 17.56; -1.06 5.91 17.19; -4.35 4.58 17.13; 0.03 1.19 42.70; -2.52 3.87 42.51; 1.23 7.53 41.78; -1.21 5.07 41.60; 2.72 6.60 40.90; 0.13 8.81 40.68; 0.12 6.29 40.12; -2.23 4.18 39.79; -1.18 2.50 39.16; -3.81 5.05 38.89; 2.22 6.78 38.27; -0.12 3.77 37.88; -0.16 1.25 37.53; -2.79 4.26 37.11; 1.20 7.56 36.54; -1.16 5.04 36.22; 2.86 6.82 35.66; 0.21 8.84 35.21; 0.21 6.31 34.95; -2.14 4.33 34.45; -1.16 2.50 33.91; -3.84 5.04 33.59; 2.18 6.87 33.04; -0.16 3.78 32.53; -0.18 1.25 32.32; -2.83 4.32 31.81; 1.19 7.57 31.28; -1.15 5.04 30.95; 2.88 6.85 30.42; 0.22 8.84 29.91; 0.22 6.31 29.71; -2.13 4.35 29.19; -1.15 2.51 28.65; -3.84 5.04 28.32; 2.17 6.88 27.79; -0.16 3.78 27.26; -0.18 1.25 27.07; -2.83 4.33 26.56; 1.19 7.58 26.03; -1.13 5.04 25.70; 2.88 6.87 25.17; 0.21 8.84 24.68; 0.22 6.30 24.45; -2.11 4.35 23.95; -1.17 2.52 23.40; -3.79 5.06 23.09; 2.17 6.86 22.51; -0.17 3.80 22.00; -0.17 1.28 21.89; -2.84 4.34 21.30; 1.11 7.59 20.76; -1.19 5.13 20.33; 2.83 6.74 19.95; -0.16 8.73 19.54; 0.34 6.31 19.23; -2.32 4.25 18.71; -1.45 2.51 18.27; -3.23 6.11 17.78; 1.91 6.72 17.25; 0.26 2.64 17.14; 2.94 3.64 6.20; -3.11 6.68 6.00; -3.11 6.68 8.36; 2.94 3.64 8.34; 2.93 3.64 10.60; -3.10 6.68 10.63; -3.11 6.67 12.91; 2.95 3.64 12.85; 2.92 3.67 15.14; -3.09 6.64 15.27; -0.09 2.63 6.20; 3.94 5.67 6.00; 3.95 5.67 8.36; -0.09 2.63 8.34; -0.08 2.64 10.59; 3.94 5.67 10.61; 3.94 5.67 12.86; -0.09 2.62 12.81; -0.08 2.60 15.06; 3.94 5.68 15.08; -1.09 5.67 6.20; -2.10 3.64 6.00; -2.10 3.64 8.36; -1.09 5.67 8.34; -1.09 5.67 10.60; -2.10 3.64 10.62; -2.09 3.64 12.88; -1.09 5.67 12.84; -1.12 5.64 15.11; -2.08 3.65 15.17; -4.12 4.66 6.20; -0.09 7.69 6.00; -0.08 7.69 8.36; -4.12 4.66 8.34; -4.12 4.65 10.59; -0.09 7.69 10.64; -0.09 7.70 12.92; -4.13 4.65 12.81; -4.13 4.64 15.05; -0.11 7.70 15.24; 1.93 6.68 6.20; 0.92 4.66 6.00; 0.92 4.66 8.36; 1.93 6.68 8.34; 1.92 6.68 10.59; 0.92 4.66 10.65; 0.93 4.65 12.95; 1.93 6.68 12.83; 1.98 6.72 15.10; 0.93 4.70 15.33"}, "run_times": ["structure search with the learned potential PET-MAD and D3 (170 atoms): 278 s on 16 vCPUs (Intel Xeon).", "r²SCAN+rVV10 relaxation of the stack in our DFT code (170 atoms): 627 s on 32 vCPUs (AMD EPYC).", "r²SCAN+rVV10 gating of the stack with frozen ions in our DFT code, 2 runs (170 atoms): 962 to 1,039 s each on 32 vCPUs (AMD EPYC).", "r²SCAN+rVV10 dielectric response of the bulk crystal in our DFT code (12 atoms): 72 s on 16 vCPUs (AMD EPYC)."]}